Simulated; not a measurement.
{"film": "amorphous In–Ga–Zn oxide (In:Ga:Zn = 1:3:6)", "defect": "an oxygen vacancy", "series": "Oxygen vacancies in amorphous In–Ga–Zn oxide (In:Ga:Zn = 1:3:6), from site to site", "method": "Plane-wave PAW DFT in our DFT code, at the one k-point (¼, ¼, ¼) and at the film's own fixed lattice. r²SCAN found the structures, with the middle of a smooth cutoff at 330 eV in the searches and then at 540 eV. HSE06, DD-PBE0 and HISS are single points at those structures, at 510 eV. DD-PBE0 has 1/ε∞ = 0.288 of exact exchange, by the film's calculated ε∞, and HISS is a double range-separated hybrid. An even number of electrons was relaxed without spin, and then tested for a lower magnetic state in r²SCAN, but in the hybrids only at saddles with a narrow gap. \"HSE06, relaxed\" is no single point, but has each structure converged again in HSE06. At each charge DFT relaxed starting structures about the site, and for a full shell that stayed there a learned potential proposed more. The lowest form at the site was taken, which needn't be the lowest in the cell. Where hops were searched, it then settled, step by step, into any lower minimum that it reaches with its electrons kept, either over less than 0.2 eV or, if that minimum is no hop away, by a way no higher than its lowest hop. Values are for the settled form unless they say otherwise. A vacancy lies at that O site of the perfect film which is left over when all O are matched to those by the least movement, so it can move while trapped electrons stay on some of the same metals. An ionised one often settles at another site, and its main level then includes that move. Annealing, which wasn't done, would let an ionised one find lower sites and the glass close up further about it, and so raise its levels. A formation energy has the Fermi level at the conduction edge, counts O from ½O₂ and H from ½H₂ at rest, and has Kumagai and Oba's correction for a charge's images. A level (q/q′) is the Fermi level at which those charges tie. Levels are counted from the same method's conduction edge in the perfect cell, with its atoms at rest, so a negative one is in the gap and a positive one in the band. That edge is at Γ, from a 2×2×2 mesh. Electrons that spread over more than a quarter of the atoms are the band's, and give no value. Atoms' shares and charges, lengths and harmonic wavenumbers are r²SCAN's. A free energy adds the ideal gas and three modes for each atom that comes or goes, and no other change in the film's vibrations or edges. To see whether the glass itself had relaxed, each full shell's form was undone, with any missing O put back in the best of up to 25 holes. A form one hop away wasn't, and may include such a gain. It's the end of one of the lowest few hops, and others may end lower. In, Ga and Zn count as bonded to O within 2.65, 2.35 and 2.5 Å, and to H within 2.45, 2.2 and 2.25. A bond to O is broken or made if it passes that by 0.15 Å on both sides. Coordinates are in Å from the O, the vacant site, the H or the middle of two H.", "film's_making": "The film is modelled by 8 cubic, periodic and stoichiometric cells of 154 atoms, with no surface and no hydrogen of their own. A learned potential cooled each from a melt, at 10 K/ps from 1,900 to 700 K, at no pressure. r²SCAN relaxed the cells to zero pressure, though a cube keeps a shear stress of about 1 GPa, and aged them: it put a vacancy (neutral, and +2) or a proton at each O, or a hydride beside each metal atom, relaxed, undid that and relaxed again, and kept any form that was over 0.04 eV lower with no O–O or metal–metal bond. A wider search can still find lower ones. A sputtered or ALD film isn't made so, and its structure may differ.", "known_errors": "At 34 sites r²SCAN's search was repeated with twice the effort and another seed. Of their 60 forms, 49 kept their energy within 0.05 eV. Seven came out lower, by up to 0.4 eV (about 30% of r²SCAN's gap), and four higher, by up to 0.75. Forms in five compositions were relaxed again in cells eight times as large, in r²SCAN at the lower cutoff and with no new search. Some bare vacancies then gave their electrons to the band, and fell by 0.4 to 1.5 eV (30% of r²SCAN's gap or more), so the small cell can hold forms that a film wouldn't. They were all three neutral ones whose filled level lay within 0.3 eV of the conduction edge, three of 13 from there to 0.7, and seven of nine at +1 within 0.6, but none of 13 deeper forms. With electrons kept at the defect, 39 levels moved by 0.05 eV (root mean square; 4% of that gap), and 81 formation energies by 0.06, but 20 others, in which more than five atoms move over 0.5 Å, by 0.18 (15%). At the same structures, 16 r²SCAN levels differed in VASP by 0.04 eV, and 40 formation energies by 0.07 (root mean squares; 3 and 5% of the gap). From each method's conduction edge, 29 levels lay on average 0.57 eV higher in r²SCAN than in the RPA with G₀W₀'s edge, and 0.40 higher in HSE06 (19 and 14% of G₀W₀'s gap). DD-PBE0's and HISS's differed from the RPA's by 2 and 5% of it (root mean squares), though their gaps are 17% wider. Where the ionised vacancy barely stays at its site, how far it settles depends on the search. ", "lab_check": "We found no measured thermodynamic level or formation energy of this defect in an amorphous film, so those and their trends with composition are unchecked. In crystalline ZnO, each method makes the vacancy deep, with no stable +1 charge, as is observed. Its filled level's depth there was 32% (1.0 eV) less than its absorption peak's energy in HSE06, which misses our bar of 0.8 eV, and 9 to 11% less in DD-PBE0 and HISS. With no bar set, 53 neutral vacancies' filled levels in amorphous InGaZnO₄ were compared with the mean optical depths of states in two sorts of transistor, which were put down to vacancies only by comparison with DFT. On average HSE06's were 17 and 31% too shallow, DD-PBE0's 36 and 13% too deep, and HISS's within 15%. HSE06's gap of amorphous InGaZnO₄ is 21% under measured ones, and DD-PBE0's and HISS's are 8 to 9% over.", "cell": {"atoms": "In7 Ga21 Zn42 O84", "side_Å": 12.47, "film's_density_g/cm³": 5.44}, "site": "cell 4, site 107 (GaZn3), an O that was chosen at random, apart from its cell's others", "that_O_in_the_perfect_film": {"its_metals_(and_how_many_O_each_has)": "Zn at 1.97 Å (4 O), Zn at 2.00 Å (4 O), Zn at 2.01 Å (4 O), Ga at 2.05 Å (5 O)", "Bader_charge_e": -1.28, "electron's_potential_energy_over_the_mean_at_O_eV": -0.46, "atoms_within_3.5_Å_xyz": "O 0.00 0.00 0.00; Zn 1.02 1.38 -0.96; Zn -1.11 -0.77 -1.48; Zn -0.84 0.56 1.74; Ga 1.02 -1.78 -0.01; O 0.44 -1.98 -1.81; O 1.87 -1.30 1.80; O -0.28 -2.85 0.81; O 2.69 0.13 -1.49; Zn 0.15 -2.05 2.51; O 0.50 1.56 2.83; O -2.55 -2.00 -0.90; O -2.58 1.41 1.68; O -1.65 0.22 -3.03"}, "cell's_gap_eV": {"r²SCAN": 1.55, "HSE06": 2.72, "DD-PBE0": 3.8, "HISS": 3.62, "HSE06, relaxed": 2.79}, "calculated_static_permittivity_in_the_correction": 11.7, "charges": [{"charge": "+2", "starting_structures": "29, of which 4 went to another place or bonding", "film's_change": {"furthest_move": "O by 1.38 Å", "move_over_0.5_Å": "3 O, 6 Zn and 1 Ga", "bonds_broken": "1 In–O, 1 Ga–O and 6 Zn–O", "bonds_made": "2 Ga–O and 6 Zn–O"}, "atoms_within_3.5_Å_xyz": "O 0.61 -0.81 -1.19; Zn 1.36 1.05 -1.14; Ga 1.18 -1.93 0.16; O 1.49 -0.98 1.73; Zn -1.09 -1.20 -1.96; Zn -1.08 0.81 2.24; O -0.25 -2.93 0.78; Zn -0.05 -1.94 2.46; O -2.50 -2.00 -0.83; O 0.59 2.31 -2.35; O 0.51 1.56 2.95; O -2.65 1.56 1.63", "formation_energy_eV": {"r²SCAN": 3.91, "HSE06": 4.27, "DD-PBE0": 5.18, "HISS": 5.21, "HSE06, relaxed": 4.37}, "of_which_the_images'_correction_in_r²SCAN_eV": 0.3, "a_lower_form_one_hop_away": {"hop": "the vacancy moves", "barrier_in_r²SCAN_eV": 0.77, "formation_energy_eV": {"r²SCAN": 3.19, "HSE06": 3.4, "DD-PBE0": 4.33, "HISS": 4.24, "HSE06, relaxed": 3.5}}}, {"charge": "+1", "starting_structures": "4, of which 2 gave electrons to the conduction band", "trapped_electrons": {"of_the_highest_filled_level": "Zn with 3 O has 25% (and gains 0.36 e), Zn with 3 O has 22% (and gains 0.30 e)", "closest_of_those_metals": "Zn–Zn at 2.72 Å, against 3.39 in the perfect film"}, "film's_change": {"furthest_move": "Zn by 2.09 Å", "move_over_0.5_Å": "13 Zn, 3 Ga and 18 O", "bonds_broken": "1 In–O, 3 Ga–O and 16 Zn–O", "bonds_made": "4 Ga–O and 11 Zn–O"}, "trapped_electrons'_Kohn–Sham_level_eV": {"r²SCAN": -0.98, "HSE06": -1.64, "DD-PBE0": -2.62, "HISS": -2.28, "HSE06, relaxed": -1.23}, "formation_energy_eV": {"r²SCAN": 3.97, "HSE06": 4.19, "DD-PBE0": 4.79, "HISS": 5.14, "HSE06, relaxed": 4.13}, "of_which_the_images'_correction_in_r²SCAN_eV": 0.11}, {"charge": "0", "starting_structures": "34, of which 8 gave electrons to the conduction band", "trapped_electrons": {"of_the_highest_filled_level": "Zn with 3 O has 17% (and gains 0.54 e), Zn with 3 O has 14% (and gains 0.42 e), Zn with 3 O has 11% (and gains 0.30 e)", "closest_of_those_metals": "Zn–Zn at 2.50 Å, against 3.39 in the perfect film"}, "film's_change": {"furthest_move": "Zn by 2.09 Å", "move_over_0.5_Å": "13 Zn, 4 Ga and 15 O", "bonds_broken": "2 In–O, 4 Ga–O and 15 Zn–O", "bonds_made": "4 Ga–O and 10 Zn–O"}, "atoms_within_3.5_Å_xyz": "Zn -0.58 1.00 1.01; Zn -0.93 -0.47 -1.15; Zn 0.97 1.31 -0.93; O 0.44 -1.87 -1.56; O 1.57 -1.21 1.60; Ga 1.27 -2.26 0.07; O -1.46 -0.63 2.22; O -2.34 -1.77 -0.30; O 2.54 0.19 -1.69; Zn -0.12 -1.98 2.32; O 0.45 1.52 2.65; Ga -2.99 -0.47 1.04; O -1.75 0.45 -2.65; O -2.57 1.54 1.40; O -0.06 -3.31 0.86", "trapped_electrons'_Kohn–Sham_level_eV": {"r²SCAN": -1.15, "HSE06": -1.9, "DD-PBE0": -2.88, "HISS": -2.53, "HSE06, relaxed": -1.89}, "formation_energy_eV": {"r²SCAN": 3.51, "HSE06": 3.44, "DD-PBE0": 3.58, "HISS": 3.89, "HSE06, relaxed": 3.46}}], "level_(+2/0)_from_the_conduction_edge_eV": {"r²SCAN": -0.2, "HSE06": -0.41, "DD-PBE0": -0.8, "HISS": -0.66, "HSE06, relaxed": -0.45}, "that_level_with_the_lower_forms_one_hop_away_eV": {"r²SCAN": 0.16, "HSE06": 0.02, "DD-PBE0": -0.38, "HISS": -0.18, "HSE06, relaxed": -0.02}, "stable_charge_at_the_conduction_edge,_before_any_hop": {"r²SCAN": "0", "HSE06": "0", "DD-PBE0": "0", "HISS": "0", "HSE06, relaxed": "0"}, "those_methods_agree_on_it": true, "levels_with_every_charge_at_the_chosen_site_eV": {"(+2/+1)": {"r²SCAN": 0.06, "HSE06": -0.08, "DD-PBE0": -0.39, "HISS": -0.07, "HSE06, relaxed": -0.24}, "(+1/0)": {"r²SCAN": -0.46, "HSE06": -0.75, "DD-PBE0": -1.21, "HISS": -1.25, "HSE06, relaxed": -0.67}}, "correlation_energy_U_there,_the_second_electron's_level_less_the_first's_eV": {"r²SCAN": -0.53, "HSE06": -0.67, "DD-PBE0": -0.82, "HISS": -1.18, "HSE06, relaxed": -0.43}, "notes": ["At charge +2, the film doesn't go back once the defect is undone, but in r²SCAN stays 0.10 eV over where it began.", "At charge 0, the film doesn't go back once the defect is undone, but in r²SCAN stays 0.12 eV over where it began.", "In r²SCAN and HSE06, the other charge is the stable one after that hop."], "note_on_the_runs": "A run of rough relaxations has up to four, with the time of all and the steps of the longest.", "run_times": ["rough r²SCAN relaxations of a search, in our DFT code, 42 runs (153 to 154 atoms): 46 to 959 s each on 8 vCPUs (AMD EPYC, Intel Xeon).", "relaxations with a learned potential, and not DFT, 2 runs (153 atoms): 6 s each on one shared H100.", "r²SCAN relaxation and single point, in our DFT code, 5 runs (153 to 154 atoms): 208 to 533 s each on 8 vCPUs (AMD EPYC).", "single points in HSE06, DD-PBE0, HISS, with the search for lower states, in our DFT code, 4 runs (153 to 154 atoms): 34 to 107 s each on one H200.", "HSE06 relaxation and single point, in our DFT code, 4 runs (153 to 154 atoms): 18 to 40 s each on one H200.", "rough r²SCAN relaxations of a search, in our DFT code, 2 runs (153 atoms): 208 to 462 s each on 4 vCPUs (AMD EPYC).", "the molecule O₂ in each method, in our DFT code (2 atoms): 270 s on 8 vCPUs (AMD EPYC).", "r²SCAN force constants by finite differences, in our DFT code (154 atoms): 238 s on 8 vCPUs (AMD EPYC).", "r²SCAN relaxation and single point, in our DFT code (154 atoms): 20 s on one H200.", "single points in r²SCAN, HSE06, DD-PBE0, HISS, with the search for lower states, in our DFT code (154 atoms): 100 s on one H200.", "single points in HSE06, with the search for lower states, in our DFT code (154 atoms): 30 s on one H200."]}